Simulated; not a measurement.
{"property": "binding of a point defect to a dislocation", "host": "AlAs", "host_structure": "zinc-blende", "dislocation": "perfect 60° dislocation", "burgers_vector": "1/2⟨110⟩, 4.02 Å long", "line": "⟨110⟩", "glide_plane": "{111}", "core": "As core", "form": "glide set, with a 5/7 ring and a single period (rings as seen along the line)", "defect": "interstitial Cu", "series": ["Interstitials at the perfect 60° dislocation (As core) in AlAs, by defect", "Interstitial Cu at the dislocations of AlAs, by dislocation"], "definition": "The defect's energy in the perfect crystal less that at its best place found at the core, each over the same cell without it, so that a positive value means attraction. The defect is defined by the atoms added and removed, and may take any shape. The main value has the Fermi level at the middle of each method's own gap, and on each side the charge that HSE06 makes stable there, among those found. The cores' own bands keep their filling.", "cell": "A periodic cell of 576 atoms, 16.1 Å long along the line, has two straight dislocations of opposite sign. Each lies 20 Å from the nearest other, and the cell was strained to cancel its mean stress, except along the line. They were begun undissociated, and the cell is too small for widely split partials. The two cores are chemically unlike, and can carry opposite charges, which shifts each one's electrostatic potential. One dislocation takes the defect.", "method": "Plane-wave PAW DFT in our DFT code, at 0 K, with no vibrations or spin–orbit coupling. Every run has a cutoff of 330 eV (the middle of its fade, and below the program's default for many elements), with our DFT code's larger frozen core for As, and Gaussian smearing of 0.01 eV. r²SCAN relaxed the structures, at its own lattice. The values in HSE06 and a dielectric-dependent r²SCAN hybrid (12.1% exact exchange, which is 1/ε∞ in r²SCAN) are single points on those. Each supercell's energy follows our DFT code's search for lower electronic states, magnetic ones included. The reference is a perfect supercell of 576 atoms with the same length along the line. Forces are under 0.02 eV/Å, at the k-point (¼, ¼, ¼). Charged cells have Kumagai and Oba's correction, with r²SCAN's static permittivity (a mean of 10.3), and the two cells are aligned by the potential at the atoms farthest from the cores. A charge counts only where our own test finds its carriers bound to the defect, and not spread through the cell or along a core. A carrier that only a hybrid's own relaxation would trap is missed.", "search": "At the core the learned potential PET-MAD made 96 relaxations, from unlike hollows and other places and from random leaps. At each charge of the main search another learned potential relaxed 76 starts. In 184 more in all, the interstitial had changed places with a near atom. DFT relaxed 31 structures: the lowest of those, and at other charges its own lowest and some with a bond opened. The perfect crystal was searched likewise, with 17 in DFT.", "known_errors": "This kind of calculation missed its small check against measurements. In Si, r²SCAN binds neutral O 44% and neutral B 90% more strongly than measured, and neutral Au 53% more weakly, though measurements average over sites. A weaker check of sites, mostly against images of nitride alloys, passed with 9 of 10: in eight cases in GaN, AlN and diamond (four from one experiment) r²SCAN puts the solute on the observed side of the core, as its size alone would, and in GaN it picks the dislocation that gathers more Al, but not the one that gathers more Mg. Binding energies in other hosts, and the charge levels, are unchecked. In 15 repeats, a cell with 1.8 times the atoms changed r²SCAN's binding by 0.025 eV (3%) on average, and by up to 0.08 eV (20%) for a charged dopant in GaAs. In 5, a longer line changed it by 0.016 eV (1%) on average. In 29 random cases, two searches from different seeds, one twice as wide and neither with exchanges of atoms, gave main values within 0.05 eV in 25. For a vacancy and an interstitial in SiC they differed by 0.6 and 0.7 eV (19 and 66%). In 6 cases the energy at some charge differed by over 0.1 eV, so the other charges and the levels are less sure. On 67 bindings in 14 semiconductors, r²SCAN in VASP differed by 0.024 eV (2%) on average, and at most by 0.18 eV (43%), for Cu in InP. That leaves out five in which VASP ended in another spin state, and those in which it gave no value. In 58 tests of r²SCAN, PBEsol and RPBE on small cells, these settings gave forces within 0.5% of those at 600 eV with the default cores.", "doubts": ["A charged defect's binding here includes the electrostatic potential of a charged line, which depends on the distance to the other core, and in a real crystal on its screening."], "charge": {"at_the_core": 1, "in_the_perfect_crystal": 1}, "binding_energy_eV": {"r²SCAN": 1.26, "HSE06": 1.14, "dielectric-dependent r²SCAN hybrid": 1.24}, "agreement": "All find attraction. They span 0.12 eV, or 10% of their mean size.", "by_charge": {"+3": {"r²SCAN at the core": "3 As + 1 Al at 2.28–2.66 Å, 0.0 μB, but not stable while the clean core is neutral, so the core itself may hold these carriers", "r²SCAN in the perfect crystal": "leaves holes in a band"}, "+2": {"r²SCAN at the core": "3 As + 1 Al at 2.28–2.67 Å, 1.0 μB, but not stable while the clean core is neutral, so the core itself may hold these carriers", "r²SCAN in the perfect crystal": "not calculated"}, "+1": {"r²SCAN at the core": "3 As + 1 Al at 2.27–2.63 Å, 0.0 μB", "r²SCAN in the perfect crystal": "4 As + 6 Al at 2.49–2.89 Å, 0.0 μB", "binding_eV": {"r²SCAN": 1.26, "HSE06": 1.14}}, "0": {"r²SCAN at the core": "3 As at 2.29–2.41 Å, 1.0 μB", "r²SCAN in the perfect crystal": "4 Al + 3 As at 2.44–2.98 Å, 1.0 μB", "binding_eV": {"r²SCAN": 1.69, "HSE06": 1.62}}, "−1": {"r²SCAN at the core": "3 As + 1 Al at 2.30–2.61 Å, 0.0 μB", "r²SCAN in the perfect crystal": "4 Al + 3 As at 2.42–2.61 Å, 0.0 μB", "binding_eV": {"r²SCAN": 2.2, "HSE06": 2.3}}, "−3": {"r²SCAN at the core": "changes the other dislocation's bonds, probably by passing carriers to it", "r²SCAN in the perfect crystal": "leaves electrons in a band"}}, "charge_levels": {"about": "Transitions between the charges that count, in eV above the perfect crystal's valence edge, so with no shallow, hydrogen-like ones. HSE06 has only the charges that r²SCAN makes stable, or nearly so, in or near its gap, at the core or in the crystal. The core's are given only within the window in which the clean core stays neutral, as judged by the clean array's bands and by opening or forming a bond to trap two carriers, with like trials of one. Here it's narrowed by a deeper trap, which separate runs found by relaxing a guest's charged form without the guest.", "r²SCAN": {"crystal's_gap": 1.81, "in_the_perfect_crystal": {"+1/−1": 1.8}, "window": [0.59, 1.35], "at_the_core": "none found", "binding_eV_with_the_Fermi_level_at_the_window's_ends": [1.26, 1.31]}, "HSE06": {"crystal's_gap": 2.09, "in_the_perfect_crystal": "none found", "window": [0.83, 1.65], "at_the_core": {"+1/−1": 1.56}, "binding_eV_with_the_Fermi_level_at_the_window's_ends": [1.14, 1.32]}}, "by_place": {"about": "r²SCAN's binding at each unlike place that it relaxed, with the charge +1 there and in the perfect crystal.", "columns": ["x from the core's middle (Å)", "y", "the clean site's volume (% over the crystal's)", "nearest atoms", "binding (eV)"], "rows": [[0.7, -0.1, 0.5, "3 As + 1 Al at 2.27–2.63 Å", 1.26], [-2.8, 0.0, -1.6, "3 As + 1 Al at 2.32–2.40 Å", 1.17], [3.0, -0.8, -0.6, "4 As + 3 Al at 2.37–2.81 Å", 0.8], [3.2, -0.8, -0.6, "3 As + 3 Al at 2.33–2.73 Å", 0.72], [0.1, 1.3, 4.5, "3 As + 2 Al at 2.37–2.79 Å", 0.36]]}, "structures_in_r²SCAN": {"about": "Of the main states. Atoms are given in Å from the guest, with z along the line, and at the core y normal to {111}. The crystal's nearest neighbours are 2.46 Å apart. An interstitial's clean site is the six nearest atoms of the clean cell. A Löwdin charge depends on its basis, and suits only a comparison of the two places.", "clean_core": {"period_ang": 4.02, "in_8.03_ang_of_line": {"rings_of_3_4_5_or_7_atoms": {"5": 2, "7": 6}, "atoms_without_their_four_usual_neighbours": {"As bonded to 2 Al and 1 As": 2, "As bonded to 3 Al and 1 As": 2}}, "shortest_and_longest_bonds_ang": {"Al–As": [2.38, 2.6], "As–As": [2.46, 2.46]}, "least_and_greatest_bond_angle_deg": [81, 135]}, "at_the_core": {"ang_from_the_core's_middle": 0.7, "side": "level with its middle", "clean_site's_Voronoi_volume_percent_over_the_crystal's": 0.5, "electron's_potential_energy_at_the_clean_site_over_the_far_atoms'_eV": 0.2, "nearest_atoms": "3 As + 1 Al at 2.27–2.63 Å", "host_atoms_that_moved_over_0.3_bonds": 0, "Lowdin_charge_e": 0.72, "moment_added_to_the_cell_muB": 0.0, "charge_correction_eV": 0.07, "atoms": ["Cu 0.00 0.00 0.00", "As 0.14 -0.23 -2.26", "As 0.09 -0.09 2.29", "As -2.19 -0.21 0.88", "Al 2.15 0.86 1.25", "Al 0.59 -2.60 -1.88", "Al -2.96 0.91 -1.15", "Al 0.58 -2.51 2.21", "As 3.37 0.03 -0.70", "Al 2.19 0.89 -2.82", "As 1.69 -3.31 0.17", "Al -2.63 -2.62 0.55", "As -2.13 -0.19 -3.14", "As 1.62 3.30 1.07", "As -1.62 -3.47 -1.50", "As -2.21 3.30 -1.10", "Al 0.31 4.02 -0.98", "Al -2.88 0.92 2.92"]}, "in_the_perfect_crystal": {"nearest_atoms": "4 As + 6 Al at 2.49–2.89 Å", "host_atoms_that_moved_over_0.3_bonds": 0, "Lowdin_charge_e": 0.83, "moment_added_to_the_cell_muB": 0.0, "charge_correction_eV": 0.07, "atoms": ["Cu 0.00 0.00 0.00", "As 0.00 -2.49 0.00", "As -1.18 0.83 -2.04", "As 2.35 0.83 0.00", "As -1.18 0.83 2.04", "Al 2.36 -1.66 0.00", "Al -1.18 -1.66 2.04", "Al 1.18 1.67 2.04", "Al -1.18 -1.67 -2.04", "Al 1.18 1.67 -2.04", "Al -2.36 1.67 0.00"]}}, "run_times": ["r²SCAN relaxation of the host alone in the dipole's cell, with a search for lower electronic states, in our DFT code (576 atoms): 31 s on one H100.", "a search of a defect's sites and shapes, with the learned potential PET-MAD, 2 runs (576 atoms): 269 to 797 s each on 16 vCPUs (AMD EPYC).", "r²SCAN relaxation of the defect in the dipole's cell, with a search for lower electronic states, in our DFT code, 31 runs (577 atoms): 48 to 161 s each on one H100.", "relaxations with a learned potential, and not DFT, 16 runs (577 atoms): 5 to 26 s each on one shared H100.", "r²SCAN relaxation of the host after the guest has left, in the dipole's cell, with a search for lower electronic states, in our DFT code, 7 runs (576 atoms): 33 to 49 s each on one H100.", "HSE06 single point of the defect in the dipole's cell, with a search for lower electronic states, in our DFT code, 4 runs (577 atoms): 63 to 70 s each on one H100.", "HSE06 single point of the host alone in the dipole's cell, with a search for lower electronic states, in our DFT code (576 atoms): 49 s on one H100.", "r²SCAN relaxation of carriers that the clean core traps, in the dipole's cell, with a search for lower electronic states, in our DFT code, 8 runs (576 atoms): 31 to 216 s each on one H100.", "HSE06 single point of carriers that the clean core traps, in the dipole's cell, with a search for lower electronic states, in our DFT code, 2 runs (576 atoms): 49 to 68 s each on one H100.", "dielectric-dependent r²SCAN hybrid single point of the defect in the dipole's cell, with a search for lower electronic states, in our DFT code (577 atoms): 77 s on one H100.", "dielectric-dependent r²SCAN hybrid single point of the host alone in the dipole's cell, with a search for lower electronic states, in our DFT code (576 atoms): 70 s on one H100.", "r²SCAN relaxation of the host alone in the perfect supercell, with a search for lower electronic states, in our DFT code (576 atoms): 24 s on one H100.", "r²SCAN relaxation of the defect in the perfect supercell, with a search for lower electronic states, in our DFT code, 17 runs (577 atoms): 38 to 73 s each on one H100.", "HSE06 single point of the defect in the perfect supercell, with a search for lower electronic states, in our DFT code, 3 runs (577 atoms): 61 to 78 s each on one H100.", "HSE06 single point of the host alone in the perfect supercell, with a search for lower electronic states, in our DFT code (576 atoms): 50 s on one H100.", "dielectric-dependent r²SCAN hybrid single point of the defect in the perfect supercell, with a search for lower electronic states, in our DFT code (577 atoms): 76 s on one H100.", "dielectric-dependent r²SCAN hybrid single point of the host alone in the perfect supercell, with a search for lower electronic states, in our DFT code (576 atoms): 72 s on one H100."]}